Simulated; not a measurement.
{"material": "amorphous Si₃₃Se₆₇", "nominal_atomic_percent": {"Se": 67.0, "Si": 33.0}, "how_its_cells_were_made": "A learned potential (a NEP) cooled 6 melts of about 100 atoms (starting temperature 1200 K) at 0.7 K/ps, under 0.3 GPa, and another, PET-MAD, annealed them. VASP, in r²SCAN+rVV10 without spin, then relaxed each glass's atoms and volume at 0 K. The melts were cooled under a load, which was chosen to bring six trial glasses near their measured densities. So fast a quench leaves more disorder than a real glass has, and the composition may really crystallise or unmix.", "cell": "Number 2 of 6. One cell's values scatter about the glass's.", "atoms_in_the_cell": {"Se": 67, "Si": 33}, "structure": {"method": "A learned potential's quench, last relaxed in r²SCAN+rVV10 by our DFT code.", "cubic_cell_side_angstrom": 14.62, "positions_angstrom": {"Se": [[5.94, 13.21, 3.25], [1.97, 7.38, 8.72], [12.33, 6.58, 5.65], [0.62, 0.74, 10.57], [1.8, 0.65, 3.94], [5.57, 2.35, 3.14], [5.66, 13.14, 8.62], [2.46, 8.99, 0.16], [1.9, 12.54, 8.85], [4.73, 0.64, 11.33], [8.0, 1.37, 9.51], [12.04, 6.51, 12.35], [1.69, 7.25, 4.81], [6.86, 4.19, 5.84], [10.18, 3.66, 11.09], [10.23, 9.31, 6.61], [2.28, 12.61, 12.56], [7.85, 1.56, 13.3], [1.65, 12.56, 1.44], [14.17, 0.35, 7.0], [8.74, 11.75, 1.36], [11.22, 9.35, 3.02], [4.47, 3.45, 13.85], [9.47, 5.82, 8.05], [13.96, 9.92, 6.79], [13.78, 6.18, 1.26], [13.63, 11.87, 10.82], [0.08, 9.57, 3.13], [10.99, 14.47, 11.19], [4.74, 8.3, 6.2], [8.64, 5.75, 5.88], [3.57, 4.81, 7.0], [2.9, 1.32, 7.51], [12.94, 11.67, 5.61], [10.53, 10.52, 10.4], [6.04, 9.72, 0.19], [12.47, 12.88, 2.43], [12.4, 7.37, 9.07], [7.74, 0.55, 5.84], [7.43, 9.86, 8.42], [7.69, 12.6, 11.4], [5.64, 6.81, 9.08], [0.58, 3.61, 5.4], [4.62, 7.01, 2.52], [14.11, 10.52, 14.14], [7.89, 8.21, 11.6], [7.1, 6.15, 0.42], [4.97, 14.61, 0.22], [7.78, 8.71, 3.34], [10.77, 4.26, 0.15], [13.57, 2.45, 2.18], [12.98, 3.77, 8.44], [2.14, 3.93, 1.95], [14.37, 3.77, 13.41], [9.66, 12.94, 8.06], [11.52, 3.17, 6.61], [13.74, 14.32, 13.73], [3.17, 4.1, 10.53], [9.64, 8.42, 14.58], [9.07, 11.91, 4.99], [9.28, 2.62, 3.19], [11.02, 11.68, 13.52], [10.33, 0.35, 0.7], [4.77, 10.13, 10.88], [3.8, 10.33, 3.32], [6.94, 4.67, 11.17], [4.36, 6.93, 12.58]], "Si": [[6.39, 11.31, 9.8], [9.6, 10.64, 8.3], [0.98, 10.38, 1.22], [0.93, 13.11, 10.82], [12.3, 8.35, 7.1], [11.69, 5.36, 7.52], [8.12, 2.74, 11.38], [3.68, 8.24, 4.21], [6.3, 0.49, 2.02], [1.21, 1.52, 5.97], [5.69, 7.97, 11.04], [0.57, 12.53, 14.06], [12.42, 13.08, 12.35], [0.88, 2.64, 3.37], [7.44, 2.43, 4.52], [6.56, 14.41, 10.28], [10.18, 5.23, 12.79], [7.65, 8.29, 1.07], [4.79, 4.72, 11.99], [2.93, 6.97, 6.67], [5.57, 1.52, 13.28], [8.71, 0.57, 2.31], [1.25, 0.09, 8.47], [3.58, 5.78, 9.04], [0.07, 4.08, 1.03], [12.73, 5.24, 14.09], [4.3, 9.03, 1.5], [8.51, 6.82, 13.35], [9.88, 12.71, 10.28], [9.25, 10.48, 3.2], [12.83, 10.88, 3.47], [8.02, 13.73, 4.07], [10.75, 12.73, 0.92]]}}, "density": {"method": "The volume that VASP's r²SCAN+rVV10 gave after the learned potential's quench.", "known_error": "It was about 4% under the measured density in 32 chalcogenide glasses and films.", "g_per_cm3": 3.3}, "thermal_conductivity": {"method": "Calculated by the harmonic theory of Allen and Feldman, in r²SCAN+rVV10 without spin, by our plane-wave PAW DFT code. That relaxed the cell's atoms again at its volume, to 0.003 eV/Å, and found its force constants by perturbation theory, at 300 eV and Γ. They were interpolated to 4×4×4 wavevectors, with the long-ranged forces of the Born charges. A mode's diffusivity sums its couplings to the others by the heat flux, and we gave that sum's delta function a Gaussian's standard deviation of 0.5 meV, which is four spacings of the lower half of the modes. The modes have Bose–Einstein statistics, and the structure is frozen at every temperature. Anharmonicity, the long free paths of sound waves, any electrons' heat and a film's interfaces are left out.", "known_error": "It usually reads low, and it failed its check on changes. For about 35 chalcogenide glasses and films at room temperature, it gave a median of about 0.75 of the measured value, and 0.6 to 1.15 for eight in ten. Most bulk selenides read about 0.7, as did Ge₂Sb₂Te₅, the best-measured film, while one laboratory's films and two Te-rich glasses mostly read high. It followed the changes among bulk Ge–Ga–Se glasses, but among like tellurides it did worse than assuming none. Other temperatures are unchecked, and many such glasses soften or crystallise below 600 K.", "at_300_k_w_per_m_k": 0.175, "along_x_y_and_z_at_300_k_w_per_m_k": [0.129, 0.167, 0.23], "by_temperature_w_per_m_k": {"100 K": 0.131, "150 K": 0.15, "200 K": 0.162, "250 K": 0.17, "300 K": 0.175, "400 K": 0.181, "500 K": 0.184, "600 K": 0.186}}, "dielectric_response": {"method": "Perturbation theory in r²SCAN+rVV10 by our DFT code, on one shifted k-point, with the ions' part from the harmonic modes at Γ. One soft mode can dominate that part in a cell.", "known_error": "These weren't checked against measurements, and defect levels in a quenched cell's gap can inflate them. In 99 chalcogenide cells the electronic constant was a median 6% above that of a method in VASP, and the static one 9%.", "electronic_dielectric_constant": 4.63, "static_dielectric_constant": 5.97, "mean_born_charges_e": {"Se": -1.04, "Si": 2.11}}, "run_times": ["r²SCAN+rVV10 relaxation, perturbation theory with a field and Allen–Feldman sums in our DFT code (100 atoms): 932 s on 16 vCPUs (AMD EPYC)."]}